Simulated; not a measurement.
{"formula": "Tl2Au2P2Se6", "space_group": "C2/m", "property": "large polarons", "method": {"name": "r²SCAN+rVV10, by Fröhlich's model and Feynman's solution of it, from the band masses, the Born charges and the vibrations at Γ, with the response to a field in r²SCAN", "program": "dft", "known_error": "In our tests on six simple semiconductors and halides, the electrons' coupling lay within 20% of the value that follows from measurements in five (listed by Devreese, arXiv:cond-mat/0004497) and was half of it in CuCl (whose measured phonon we took from memory), and holes, edges of d or f bands and compounds of Pb, Bi or Po weren't tested."}, "notes": ["Spin–orbit coupling is left out. Where an edge is made of the levels of Tl or Au or Se, other than s levels, it can change that carrier's mass severalfold, and the other values change with the mass.", "Masses are in electron masses, at the polar phonons' energy from each band edge, and α is the Fröhlich coupling. The model leaves out short-range forces, which can trap a carrier whatever its α.", "Here k is in the reciprocal vectors of the cell that is given.", "The remaining notes are on the crystal's structure and ground state.", "Without spin–orbit coupling, a narrow gap in r²SCAN+rVV10 of a compound of Sb, Te, Hg or Tl can be too wide as well as too narrow."], "caution": "Some of these results are doubtful; see the notes after them.", "values": {"electron_frohlich_coupling": null, "electron_polaron_binding_meV": null, "electron_polaron_mass_m_e": null, "hole_frohlich_coupling": null, "hole_polaron_binding_meV": null, "hole_polaron_mass_m_e": null, "mean_longitudinal_polar_phonon_meV": null}, "structure": {"cell": {"a": 12.248, "b": 7.163, "c": 8.363, "beta": 121.6}, "sites": [["Tl", "4i", 0.2186, 0, 0.7731], ["Au", "4g", 0, 0.2673, 0], ["P", "4i", 0.4664, 0, 0.3463], ["Se", "4i", 0.2598, 0, 0.1826], ["Se", "8j", 0.0604, 0.2435, 0.3262]], "relaxed_in": "r²SCAN+rVV10", "starting_structure": "a measured one from the Crystallography Open Database"}, "ground_state": {"method": "r²SCAN+rVV10", "program": "dft", "energy_above_hull_meV_per_atom": 0, "magnetic_order": "none"}, "notes_on_the_results": {"notes": ["A polar vibration is so soft that the coupling depends on small errors in the forces. The lowest polar one lies at 24 cm⁻¹, and its kinetic energy is 72% Se and 23% Tl. Adding (2.5 meV)² to the square of each vibration's energy changes the coupling by more than our limit of 8%.", "ε∞ is 8.34 and ε₀ is 17.0, and 1/ε∞ − 1/ε₀, as a mean over directions, is 0.0601. The longitudinal polar modes that screen most lie between 5 and 29 meV. One mean stands for them only roughly. Of all this, only ε∞ counts as a value.", "Electrons, at a point near k = (0.34, 0, −0.49): the conductivity mass is 0.27, and α uses ⟨√m⟩² = 0.28. Summed over the polar modes, α is 1.35, and with a mean phonon of 8 meV the length √(ħ/2mω) is 40.5 Å. The polaron is bound by 11.3 meV, and its mass is 0.36. With the band's anisotropy, the coupling is taken to add to the polaron's mass as α = 1.50 would in a round band. Another valley at a point near k = (0.8, 0, 0.04), 0.14 eV further from the gap, is left out. None of these numbers for the electrons counts as a value, since they rest on that soft vibration.", "Holes, at the zone-boundary point k = (1, 0, −0.5): the conductivity mass is 0.65, and α uses ⟨√m⟩² = 0.81. Summed over the polar modes, α is 2.26, and with a mean phonon of 8 meV the length √(ħ/2mω) is 23.9 Å. The polaron is bound by 19.2 meV, and its mass is 1.2. With the band's anisotropy, the coupling is taken to add to the polaron's mass as α = 2.93 would in a round band. By direction and band, the masses run from about 0.43 to 6.0 or more, so one mass stands for them only roughly. Another valley at a point near k = (0.19, 0, −0.39), 0.06 eV further from the gap, is left out. None of these numbers for the holes counts as a value, since they rest on that soft vibration.", "The lowest vibration at Γ, at 18 cm⁻¹, is too near zero to tell whether the crystal would distort.", "With so narrow a calculated gap, ε∞ and a light band's mass can be far off, and the polarons' values with them."]}, "run_times": {"this_property": ["r²SCAN+rVV10 finite-difference Γ-point phonons with their ground state, 2 runs (12 atoms): 4.5 min (72 k-points) and 14 min (288 k-points) on 16 vCPUs (Intel Xeon).", "r²SCAN DFPT permittivity and Born charges with their ground state (12 atoms, 72 k-points, further k-points of its own for the field's response): 69 s on 16 vCPUs (AMD EPYC).", "r²SCAN+rVV10 single point with band energies, 2 runs (12 atoms, 36 k-points): 9 s (bands at 105 k-points) and 15 s (bands at 196 k-points) on 16 vCPUs (AMD EPYC).", "r²SCAN+rVV10 single point with band energies, 5 runs (12 atoms, 36 k-points): from 10 s to 34 s (both of those: bands at 15 k-points) on 4 vCPUs, summing to 1.8 min.", "Together these used 5.4 vCPU-hours."]}}